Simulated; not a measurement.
{"formula": "CaScRuO6", "space_group": "P-31c", "property": "phonon spectrum", "method": {"name": "harmonic phonons by finite displacements in r²SCAN", "program": "The DFT code for the forces and phonopy 4.13 for the interpolation, with our own scripts for the force constants and sums", "known_error": "In our tests on crystals that r²SCAN makes magnetic metals, the highest optical frequency at Γ, without any longitudinal shift, was typically 4% from the measured one and at worst 19% (12 crystals), but it gave a stable ferromagnet (hcp Co) a large imaginary mode in two programs."}, "notes": ["The force constants are from frozen waves at 4 distinct wavevectors, on a superlattice that is at least 10 Å across.", "The electrons are smeared by 0.15 eV, which weakens any anomaly that comes from the Fermi surface.", "The sums over the modes are given whether or not the crystal survives to each temperature, and leave out anharmonicity, thermal expansion, the electrons' part and the spins' part.", "The k-points can move a metal's low modes far: in our tests a denser mesh raised one by half in one metal, and made a large imaginary one real in another.", "The spectrum is that of this magnetic state, and weak moments that the real metal lacks could hide an instability.", "An instability that the Fermi surface causes between the calculated wavevectors could be missed, as could a weak one to a uniform strain.", "The Debye temperature is that of a Debye spectrum with the same mean frequency, and can lie far from the usual one, which rests on the sound waves.", "The dispersion's lines are in the reciprocal axes of the conventional cell, and run from Γ up to the wave that doubles the primitive cell. A point with * is interpolated, which is least sure for the lowest branches, and can make a real mode imaginary.", "The remaining notes are on the crystal's structure and ground state.", "Without a U, r²SCAN can turn an insulating oxide or halide with moments into a metal.", "r²SCAN can give a metal moments that are too large, or that the real one lacks, and can choose the wrong order."], "caution": "Some of these results are doubtful; see the notes after them.", "values": {"has_imaginary_modes": false, "highest_frequency_cm-1": 723, "optical_frequencies_at_gamma_cm-1": [85, 85, 90, 112, 127, 152, 152, 164, 185, 185, 195, 195, 200, 200, 213, 268, 283, 283, 286, 288, 288, 311, 317, 317, 318, 318, 333, 392, 392, 402, 402, 461, 461, 462, 462, 464, 465, 477, 477, 503, 503, 562, 572, 575, 609, 609, 616, 616, 666, 691, 723], "frequencies_at_zone_boundary_cm-1": {"M": [45, 69, 70, 79, 92, 118, 140, 142, 152, 161, 169, 169, 170, 193, 194, 204, 209, 226, 234, 249, 252, 265, 270, 295, 297, 303, 304, 322, 347, 354, 428, 428, 429, 430, 450, 454, 464, 465, 472, 472, 515, 522, 530, 540, 578, 582, 583, 588, 613, 624, 626, 648, 664, 691], "A": [56, 56, 56, 56, 72, 72, 115, 115, 173, 173, 173, 173, 187, 187, 194, 194, 194, 194, 278, 278, 286, 286, 286, 286, 317, 317, 317, 317, 324, 324, 396, 396, 396, 396, 462, 462, 462, 462, 465, 465, 490, 490, 490, 490, 561, 561, 613, 613, 613, 613, 618, 618, 714, 714], "L": [70, 70, 84, 84, 85, 85, 145, 145, 164, 164, 168, 168, 174, 174, 196, 196, 214, 214, 248, 248, 260, 260, 283, 283, 299, 299, 314, 314, 350, 350, 428, 428, 431, 431, 453, 453, 465, 465, 471, 471, 517, 517, 541, 541, 570, 570, 583, 583, 621, 621, 641, 641, 679, 679]}, "dispersion_cm-1": {"(ζ, 0, 0)": {"ζ = 0": [0, 0, 0, 85, 85, 90, 112, 127, 152, 152, 164, 185, 185, 195, 195, 200, 200, 213, 268, 283, 283, 286, 288, 288, 311, 317, 317, 318, 318, 333, 392, 392, 402, 402, 461, 461, 462, 462, 464, 465, 477, 477, 503, 503, 562, 572, 575, 609, 609, 616, 616, 666, 691, 723], "ζ = 1/4*": [42, 63, 76, 86, 100, 108, 111, 123, 160, 163, 168, 172, 173, 183, 190, 196, 203, 222, 262, 265, 272, 276, 278, 288, 303, 311, 311, 321, 336, 341, 406, 406, 412, 413, 456, 461, 463, 465, 468, 469, 500, 507, 509, 521, 565, 574, 581, 607, 614, 620, 621, 659, 668, 713], "ζ = 1/2": [45, 69, 70, 79, 92, 118, 140, 142, 152, 161, 169, 169, 170, 193, 194, 204, 209, 226, 234, 249, 252, 265, 270, 295, 297, 303, 304, 322, 347, 354, 428, 428, 429, 430, 450, 454, 464, 465, 472, 472, 515, 522, 530, 540, 578, 582, 583, 588, 613, 624, 626, 648, 664, 691]}, "(ζ, ζ, 0)": {"ζ = 0": [0, 0, 0, 85, 85, 90, 112, 127, 152, 152, 164, 185, 185, 195, 195, 200, 200, 213, 268, 283, 283, 286, 288, 288, 311, 317, 317, 318, 318, 333, 392, 392, 402, 402, 461, 461, 462, 462, 464, 465, 477, 477, 503, 503, 562, 572, 575, 609, 609, 616, 616, 666, 691, 723], "ζ = 1/3*": [77, 77, 90, 90, 97, 98, 136, 136, 146, 146, 172, 174, 174, 183, 189, 204, 223, 223, 250, 250, 265, 265, 281, 281, 291, 298, 312, 312, 341, 354, 421, 421, 438, 439, 452, 457, 463, 463, 473, 473, 528, 528, 536, 551, 565, 565, 585, 585, 612, 612, 653, 658, 658, 680], "ζ = 1/2": [45, 69, 70, 79, 92, 118, 140, 142, 152, 161, 169, 169, 170, 193, 194, 204, 209, 226, 234, 249, 252, 265, 270, 295, 297, 303, 304, 322, 347, 354, 428, 428, 429, 430, 450, 454, 464, 465, 472, 472, 515, 522, 530, 540, 578, 582, 583, 588, 613, 624, 626, 648, 664, 691]}, "(0, 0, ζ)": {"ζ = 0": [0, 0, 0, 85, 85, 90, 112, 127, 152, 152, 164, 185, 185, 195, 195, 200, 200, 213, 268, 283, 283, 286, 288, 288, 311, 317, 317, 318, 318, 333, 392, 392, 402, 402, 461, 461, 462, 462, 464, 465, 477, 477, 503, 503, 562, 572, 575, 609, 609, 616, 616, 666, 691, 723], "ζ = 1/4*": [29, 29, 40, 76, 76, 87, 112, 122, 159, 159, 170, 185, 185, 191, 191, 199, 199, 204, 271, 284, 284, 284, 288, 288, 315, 317, 317, 318, 318, 331, 393, 393, 400, 400, 462, 462, 462, 462, 465, 466, 481, 481, 499, 499, 562, 564, 592, 610, 610, 615, 615, 648, 702, 721], "ζ = 1/2": [56, 56, 56, 56, 72, 72, 115, 115, 173, 173, 173, 173, 187, 187, 194, 194, 194, 194, 278, 278, 286, 286, 286, 286, 317, 317, 317, 317, 324, 324, 396, 396, 396, 396, 462, 462, 462, 462, 465, 465, 490, 490, 490, 490, 561, 561, 613, 613, 613, 613, 618, 618, 714, 714]}}, "density_of_states": {"bin_width_cm-1": 40, "percent_of_modes": [0, 5, 7, 6, 11, 4, 8, 10, 4, 1, 7, 11, 4, 3, 6, 7, 3, 2, 0]}, "mean_frequency_cm-1": 349, "mean_frequency_by_element_cm-1": {"Ca": 191, "Sc": 236, "Ru": 256, "O": 410}, "debye_temperature_of_the_mean_frequency_K": 670, "widest_gap_cm-1": 37, "branch_groups": [{"branches": 30, "range_cm-1": [0, 355], "kinetic_energy_percent": {"O": 48, "Ca": 20, "Sc": 17, "Ru": 15}}, {"branches": 4, "range_cm-1": [392, 441], "kinetic_energy_percent": {"O": 83, "Ru": 10}}, {"branches": 20, "range_cm-1": [450, 723], "kinetic_energy_percent": {"O": 91}}], "zero_point_energy_meV_per_atom": 64.9, "vibrational_free_energy_meV_per_atom": {"50 K": 65, "100 K": 63, "200 K": 54, "298 K": 37, "600 K": -50, "1000 K": -222}, "vibrational_entropy_J_per_K_mol_atoms": {"50 K": 1.4, "100 K": 4.9, "200 K": 12.8, "298 K": 19.7, "600 K": 34.8, "1000 K": 47.0}, "isochoric_heat_capacity_J_per_K_mol_atoms": {"50 K": 2.9, "100 K": 7.8, "200 K": 15.2, "298 K": 19.3, "600 K": 23.2, "1000 K": 24.3}, "isochoric_specific_heat_at_298_K_J_per_g_K": 0.614, "mean_on_site_force_constant_N_per_m": {"Ca": 97, "Sc": 199, "Ru": 602, "O": 186}, "rms_displacement_along_one_axis_at_298_K_Å": {"Ca": 0.092, "Sc": 0.097, "Ru": 0.077, "O": 0.099}, "rms_displacement_along_one_axis_at_0_K_Å": {"Ca": 0.05, "Sc": 0.048, "Ru": 0.035, "O": 0.06}, "rms_displacement_by_axis_at_298_K_Å": {"Ca": {"c": 0.082, "perpendicular to c": 0.096}, "Sc": {"c": 0.126, "perpendicular to c": 0.079}, "Ru": {"c": 0.094, "perpendicular to c": 0.068}, "O": {"c": 0.107, "perpendicular to c": 0.094}}}, "structure": {"cell": {"a": 5.239, "c": 9.797}, "sites": [["Ca", "2b", 0, 0, 0], ["Sc", "2c", "1/3", "2/3", 0.25], ["Ru", "2d", "2/3", "1/3", 0.25], ["O", "12i", 0.0291, 0.3781, 0.642]], "relaxed_in": "r²SCAN", "starting_structure": "a calculated one from the Alexandria database"}, "ground_state": {"method": "r²SCAN", "program": "dft", "energy_above_hull_meV_per_atom": 150, "magnetic_order": "ferromagnetic"}, "notes_on_the_results": {"notes": ["The zone's boundary is listed only where a wave doubles the cell. The softest mode there has 31% of its kinetic energy on Ca, 30% on Sc, 22% on O and 17% on Ru.", "It's calculated as a metal, without LO–TO splitting, so if the real crystal has a gap, the top of each band of modes may be too low.", "The forces are those of its calculated ferromagnetic order at 0 K.", "The remaining notes are on the crystal's structure and ground state.", "The Ru ions lie on a symmetry axis and, by a rough count from the net moment, may have their d level partly filled. Uniform strains that split it led to no clearly lower state, but no run started from a Jahn–Teller distortion that alternates from ion to ion. So r²SCAN could have missed a gap that needs such a distortion, or an order of the orbitals or charges.", "The ground state leaves out spin–orbit coupling, which is strong on Ru, and can change or remove the moments, and with them the order and any gap."]}, "run_times": {"this_property": ["r²SCAN single point, 48 runs (spin-polarised): from 18 s (18 atoms, 192 k-points) to 4.5 min (36 atoms, 96 k-points) on 16 vCPUs, summing to 92 min.", "phonopy, phonon spectrum and thermal properties from given force constants (18 atoms): 3 s on 4 vCPUs (AMD EPYC).", "phonopy, phonon density of states from given force constants (18 atoms): 2 s on 4 vCPUs (AMD EPYC).", "phonopy, phonon dispersion from given force constants (18 atoms): 2 s on 4 vCPUs (AMD EPYC).", "Together these used 25 vCPU-hours."]}}